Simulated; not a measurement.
{"material": "amorphous Zn₇₃Hf₂₀Ga₇ oxide", "nominal_atomic_percent": {"Ga": 3.13, "Hf": 8.95, "O": 55.26, "Zn": 32.66}, "how_its_cells_were_made": "The learned potential PET-MAD-S 1.6 cooled 6 melts of about 100 atoms (starting temperature 3700 to 4400 K) at 81 to 96 K/ps, with its pressure corrected to DFT's, to 45% of their starting temperature, and then to 300 K in a few ps. VASP, in r²SCAN+rVV10 without spin, then relaxed each glass's atoms and volume at 0 K. Springs kept the hot anions from pairing. So fast a quench leaves more disorder than a real glass has, and the composition may really crystallise or unmix.", "cell": "Number 1 of 6. One cell's values scatter about the glass's.", "atoms_in_the_cell": {"Ga": 4, "Hf": 9, "O": 57, "Zn": 33}, "structure": {"method": "A learned potential's quench, last relaxed in r²SCAN+rVV10 by our DFT code.", "cubic_cell_side_angstrom": 10.787, "positions_angstrom": {"Ga": [[10.41, 0.79, 5.42], [5.67, 5.99, 8.79], [5.35, 5.19, 0.79], [0.75, 3.21, 0.49]], "Hf": [[2.49, 6.37, 0.32], [2.93, 10.68, 5.76], [0.91, 9.36, 0.1], [2.45, 5.97, 7.28], [9.03, 1.2, 10.57], [1.02, 1.31, 8.18], [1.79, 3.5, 5.4], [6.4, 2.95, 9.86], [5.94, 9.21, 3.84]], "O": [[2.62, 8.38, 10.42], [1.61, 10.13, 1.91], [1.63, 0.12, 9.73], [0.69, 4.87, 6.75], [10.21, 2.07, 1.09], [2.96, 1.22, 7.55], [0.51, 7.41, 0.52], [8.46, 3.08, 9.99], [1.87, 9.19, 4.75], [6.66, 5.09, 10.18], [10.32, 8.97, 9.37], [8.14, 3.72, 6.73], [4.75, 7.49, 4.33], [6.05, 3.29, 1.09], [4.29, 6.79, 7.73], [3.14, 4.06, 6.83], [7.83, 9.63, 8.59], [4.35, 2.13, 9.9], [9.11, 5.92, 5.38], [0.9, 4.95, 1.02], [10.41, 0.16, 3.67], [3.77, 9.38, 6.97], [1.94, 2.49, 1.69], [9.66, 5.7, 8.96], [9.79, 0.96, 8.69], [10.59, 7.43, 3.48], [9.58, 10.2, 0.82], [0.74, 10.58, 6.66], [7.83, 8.38, 3.22], [6.66, 1.7, 8.2], [7.06, 0.93, 0.02], [4.32, 10.38, 4.35], [4.37, 1.33, 2.23], [5.08, 9.37, 1.91], [8.72, 5.44, 1.56], [2.41, 1.64, 4.73], [7.03, 6.62, 7.74], [7.09, 0.13, 3.21], [0.61, 4.28, 3.99], [4.84, 9.78, 9.56], [0.94, 2.9, 9.44], [0.36, 2.28, 6.36], [5.71, 2.26, 5.21], [1.51, 7.75, 7.8], [2.13, 6.47, 5.36], [5.47, 4.1, 8.29], [9.55, 8.55, 6.33], [1.88, 5.63, 9.27], [6.53, 8.95, 5.73], [8.68, 0.78, 5.93], [6.07, 5.67, 2.42], [4.63, 6.65, 10.46], [2.8, 6.57, 2.36], [7.21, 7.92, 0.29], [3.47, 4.1, 3.98], [8.28, 2.94, 3.6], [3.59, 4.58, 0.77]], "Zn": [[6.19, 3.25, 6.69], [7.51, 6.97, 1.9], [7.37, 1.51, 4.58], [8.49, 1.97, 7.47], [0.17, 7.13, 9.13], [4.28, 2.26, 3.96], [7.61, 8.34, 7.16], [3.81, 2.96, 8.2], [4.49, 5.69, 3.57], [3.48, 10.4, 2.44], [8.75, 10.12, 2.6], [6.31, 10.73, 8.83], [0.57, 9.17, 3.31], [0.29, 4.45, 8.56], [0.73, 1.18, 2.42], [8.9, 7.73, 4.67], [8.56, 8.82, 10.25], [9.59, 9.93, 7.75], [8.88, 4.1, 4.89], [8.62, 5.09, 10.45], [10.46, 6.25, 1.91], [6.05, 0.65, 1.62], [5.34, 8.48, 0.19], [0.73, 8.54, 6.27], [7.45, 4.0, 2.3], [8.57, 5.55, 7.28], [4.93, 7.95, 6.27], [3.38, 8.54, 8.65], [3.8, 2.65, 0.96], [2.78, 7.64, 3.96], [0.25, 5.99, 4.94], [3.57, 0.4, 9.49], [2.1, 4.47, 2.61]]}}, "density": {"method": "The volume that VASP's r²SCAN+rVV10 gave after the learned potential's quench.", "known_error": "It was 4% from the measured density (root mean square) in 45 oxide glasses and dense films.", "g_per_cm3": 6.56}, "thermal_conductivity": {"method": "Calculated by the harmonic theory of Allen and Feldman, in r²SCAN+rVV10 without spin, by our plane-wave PAW DFT code. That relaxed the cell's atoms again at its volume, to 0.003 eV/Å, and found its force constants by perturbation theory, at 500 eV and Γ. They were interpolated to 4×4×4 wavevectors, with the long-ranged forces of the Born charges. A mode's diffusivity sums its couplings to the others by the heat flux, and we gave that sum's delta function a Gaussian's standard deviation of 0.92 meV, which is four spacings of the lower half of the modes. The modes have Bose–Einstein statistics, and the structure is frozen at every temperature. Anharmonicity, the long free paths of sound waves, any electrons' heat and a film's interfaces are left out.", "known_error": "It usually reads low, and it failed its check on films. For about 55 bulk oxide glasses at room temperature, it gave a median 0.8 of the measured value, and 0.65 to 1.1 for eight in ten. About a quarter of those were measured as diffusivities, which we multiplied by our own heat capacities. For 19 oxide and nitride films the median was 0.8 too, but that range was 0.5 to 1.6, and it predicted the changes between one laboratory's films no better than assuming none. In–Zn and In–Ga–Zn oxides read 0.45 to 0.75, and no oxide of Hf or Zr could be checked. Other temperatures are nearly unchecked, and the cold values can be much lower still, as Si₃N₄'s was at 100 K.", "at_300_k_w_per_m_k": 0.743, "along_x_y_and_z_at_300_k_w_per_m_k": [0.71, 0.787, 0.733], "by_temperature_w_per_m_k": {"100 K": 0.422, "150 K": 0.548, "200 K": 0.637, "250 K": 0.7, "300 K": 0.743, "400 K": 0.796, "500 K": 0.825, "600 K": 0.843}}, "dielectric_response": {"method": "Perturbation theory in r²SCAN+rVV10 by our DFT code, on a shifted 2×2×2 mesh, with the ions' part from the harmonic modes at Γ. One soft mode can dominate that part in a cell.", "known_error": "These weren't themselves checked against measurements. In 356 oxide cells both constants were a median 2% above those of a method in VASP, whose static constant erred by about 25% against measured oxides. That one was 1.6 to 1.8 times too high for five of nine films with much La or Zr, and only 0.4 to 0.6 of the four highest measured constants, those of Nb₂O₅, SrTa₂O₆, LaLuO₃ and a bismuth borate.", "electronic_dielectric_constant": 4.1, "static_dielectric_constant": 18.5, "mean_born_charges_e": {"Ga": 2.92, "Hf": 4.87, "O": -2.2, "Zn": 2.12}}, "run_times": ["r²SCAN+rVV10 relaxation, perturbation theory with a field and Allen–Feldman sums in our DFT code (103 atoms): 807 s on 16 vCPUs (AMD EPYC)."]}